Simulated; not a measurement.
{"step": "SiI3* → SiI2* + I*", "face": "tetragonal WSi₂(112)", "about": "Part of a network of reactions for the thermal atomic layer deposition of WSi2 on itself. The slab was cut from the crystal at rev-vdW-DF2's lattice (a = 3.226, c = 7.858 Å), and is 8.4 Å thick, with its lowest 57% of atoms held and Si outermost. In rev-vdW-DF2 it had the lowest surface energy of 19 endings of 9 low-index faces that aren't polar, each in its smallest cell, at chemical potentials midway between those of the film's equilibria with its two neighbouring solids. In rev-vdW-DF2's tests of this slab with Cl, CO and an adatom, a finer k-mesh than the energies' moved an energy of adsorption by up to 0.005 eV (0.3%), a wider cell (where the site was the same) by 0.04 eV (2.4%), and more held layers by 0.09 eV (5.5%), where the percentages are of those energies' mean size. Its outer atoms shift off their symmetric places, in patterns that lie within 0.02 eV a cell of one another. The film is taken to be this form of the crystal, though it may grow in another, or be amorphous.", "method": "Plane-wave PAW DFT in our DFT code. rev-vdW-DF2 made the structures and vibrations, from starts that learned potentials proposed, and r²SCAN+rVV10, optB88-vdW and RPBE are single points on those structures. optB88-vdW is close kin to rev-vdW-DF2, so their agreement shows little, and RPBE has no dispersion, so it binds large fragments too weakly. A star marks what is adsorbed. Each fragment is alone in its cell on a clean face, where a film that grows is crowded and rough. Energies are electronic, with no zero-point energy unless they say so. The slab is W24Si60, with its lowest 48 atoms held, in a cell of 1.24 nm² by 25 Å, with a dipole correction. Its k-mesh is 2×2 shifted for structures and 3×3 for energies, which are extrapolated from a Gaussian smearing of 0.2 eV. Each energy had a search for lower electronic states. rev-vdW-DF2's also tested for a magnet, and the other methods have spin only where it found one. Wavenumbers are with the slab held still, so by the reduced mass the stretch of a bond to one of its atoms is too low, by up to about half where that atom is much the lighter. Reactants and products are each at their lowest found, and apart, from runs that aren't among those timed here. Atoms count as bonded within 1.22 times the sum of their covalent radii plus 0.1 Å, and hollows of different stacking aren't told apart.", "search": "The learned potential PET-MAD began 18 scans and 40 guesses with the bonds half made, and refined the lowest, which it also tried at 24 other places. Another learned potential climbed from 32 copies of the lowest tops. DFT tried 4 of the lowest paths, and a lower one may exist. Moves between sites and conformers are taken to be faster than the step. One calculator jumped between all these structures, which is the likely cause of any warning on its trajectory's energy.", "known_errors": ["Against 15 barriers of small molecules on Ru, Rh, Ir and NiAl, derived from measurements (three are those of functionals that match molecular beams, one of them RPBE), the mean absolute error was 0.41 eV (46% of the mean size) in rev-vdW-DF2, 0.50 (55%) in r²SCAN+rVV10, 0.35 (39%) in optB88-vdW and 0.16 (18%) in RPBE. On average rev-vdW-DF2 put the 7 from the gas 0.56 eV (77%) too low, the 5 splittings on the surface 0.29 eV (31%) too low and the 3 recombinations 0.28 eV (22%) too high. In rev-vdW-DF2, 29 differences between them of over 0.2 eV (0.87 on average) were 58% off, and 86% had the right sign. So rev-vdW-DF2 missed our pass mark (0.2 eV and 25%, with differences under 50% off and 85% right in sign). RPBE met it. Trends between faces are barely tested. No measured case had a halogen, a precursor or a large ligand, or was on Mo or a silicide.", "A random 162 steps were searched again on PET-MAD alone, about three times as hard and from another seed. In rev-vdW-DF2 its top was over 0.1 eV lower (about 14% of a typical barrier) in 24, and that much higher in 11. Only 10 of the lower ones were converged saddles that lead to the products, and those were at most 0.5 eV lower.", "As a test of the program alone, VASP made r²SCAN+rVV10 single points on the same structures for 1099 steps of smaller fragments without spin. Its barriers differed from our DFT code's by a mean 0.004 eV (0.6% of their mean size), and by at most 0.03."], "outcome": "The top is a saddle that was converged on DFT's forces, with a negative curvature along its mode. DFT relaxations from its two sides gave the structures before and after it. Those could stop at 0.05 eV/Å, so either may be a shelf and no true minimum.", "top_above_the_reactants_eV": {"rev-vdW-DF2": 0.29, "r²SCAN+rVV10": 0.49, "optB88-vdW": 0.38, "RPBE": 0.5, "range": "0.21 eV, 51% of their mean size (0.20 eV without RPBE)"}, "reaction_energy_eV": {"rev-vdW-DF2": -0.57, "r²SCAN+rVV10": -0.65, "optB88-vdW": -0.48, "RPBE": -0.44, "range": "0.21 eV, 39% of their mean size (0.17 eV without RPBE)", "signs": "agree"}, "rates": {"about": "By transition-state theory, at kT/h over the highest in free energy of the top and the two sides, with no tunnelling, diffusion or count of equivalent paths. Where two fragments meet, a constant is per site, and is to be multiplied by both coverages. The adsorbate's atoms vibrate harmonically on a rigid slab, with imaginary modes and those under 50 cm⁻¹ raised to that, which understates the entropy of what is loosely bound.", "°C": [200, 300, 400], "forward": {"rev-vdW-DF2_zero_point_change_to_the_top_eV": -0.03, "rev-vdW-DF2_prefactor_over_the_top_at_300_°C_per_s": "1.2e+13", "log10_rate_constant_per_s": {"rev-vdW-DF2": [10.3, 10.8, 11.2], "r²SCAN+rVV10": [8.2, 9.1, 9.7], "optB88-vdW": [9.3, 10.0, 10.5], "RPBE": [8.1, 9.0, 9.6], "range": [2.2, 1.8, 1.6], "range_without_RPBE": [2.1, 1.7, 1.5]}}, "backward": {"rev-vdW-DF2_zero_point_change_to_the_top_eV": -0.03, "rev-vdW-DF2_prefactor_over_the_top_at_300_°C_per_s": "1.4e+13", "log10_rate_constant_per_s": {"rev-vdW-DF2": [4.3, 5.8, 7.0], "r²SCAN+rVV10": [1.4, 3.5, 4.9], "optB88-vdW": [4.2, 5.8, 7.0], "RPBE": [3.5, 5.2, 6.4], "range": [2.9, 2.3, 2.1], "range_without_RPBE": [2.9, 2.3, 2.1]}}}, "in_rev-vdW-DF2": {"apart": {"SiI3*": "Si to 1 Si", "I*": "I to 1 Si", "SiI2*": "Si to 1 Si and 1 W"}, "along_the_path": {"before": {"eV_against_the_top_on_the_structures_mesh": -0.1, "parting_I1–Si2_Å": 2.64, "bonded": "I to 1 Si (×2); Si to 1 Si"}, "top": {"eV_against_the_top_on_the_structures_mesh": 0.0, "parting_I1–Si2_Å": 3.18, "bonded": "I to 1 Si (×2); Si to 1 Si"}, "after": {"eV_against_the_top_on_the_structures_mesh": -1.01, "parting_I1–Si2_Å": 4.37, "bonded": "I to 1 Si (×3); Si to 2 Si and 1 W"}}, "at_the_top": {"bonds_to_the_slab_Å": {"I1–Si(s)": [2.61], "Si2–Si(s)": [2.43], "I3–Si(s)": [2.77]}, "own_bonds_Å": {"Si2–I3": 2.7, "Si2–I4": 2.59}, "bader_charge_e": -0.48, "bader_charges_e": {"I1": -0.38, "Si2": 0.58, "I3": -0.31, "I4": -0.37}, "work_function_eV": {"clean": 4.63, "with_it": 4.66}, "largest_move_of_a_slab_atom_Å": 0.09, "wavenumbers_cm-1": "84i 15 27 31 35 40 44 64 84 117 231 300", "structure_Å": "I1 0.00 0.00 2.66; Si2 0.48 -2.99 1.68; I3 2.97 -3.11 2.71; I4 -0.94 -4.65 3.06; Si(s) 0.15 0.34 0.08; Si(s) 0.80 -2.02 -0.53; Si(s) 3.48 -2.95 -0.01"}}, "doubts": ["Some of these results are doubtful; see the notes after them."], "notes_on_the_results": {"doubts": ["SiI2* has a pose 0.14 eV lower in rev-vdW-DF2 that counts as broken, though its I–Si distance is only 3.29 Å, so its energy depends on where a bond is taken to end."]}, "run_times": ["a search for a fragment's poses with the learned potential PET-MAD (88 atoms): 477 s on 16 vCPUs (Intel Xeon).", "a search for a step's saddles with the learned potential PET-MAD (88 atoms): 459 s on 16 vCPUs (AMD EPYC).", "rev-vdW-DF2 search for a saddle and its ends in our DFT code, with the learned potential PET-MAD choosing the steps, 2 runs (88 atoms): 440 to 965 s each on 16 vCPUs (AMD EPYC, Intel Xeon).", "rev-vdW-DF2 relaxation of a slab in our DFT code (84 atoms): 26 s on 16 vCPUs (AMD EPYC).", "rev-vdW-DF2 single point on a slab in our DFT code, with a search for lower electronic states, 3 runs (84 to 88 atoms): 16 to 283 s each on 16 vCPUs (AMD EPYC).", "r²SCAN+rVV10 single point on a slab in our DFT code, with a search for lower electronic states, 2 runs (84 to 88 atoms): 82 to 111 s each on 16 vCPUs (AMD EPYC).", "optB88-vdW single point on a slab in our DFT code, with a search for lower electronic states, 2 runs (84 to 88 atoms): 29 to 53 s each on 16 vCPUs (AMD EPYC, Intel Xeon).", "RPBE single point on a slab in our DFT code, with a search for lower electronic states, 2 runs (84 to 88 atoms): 19 to 117 s each on 16 vCPUs (AMD EPYC, Intel Xeon).", "searches for saddles and their ends with a learned potential, and not DFT (88 atoms): 6 s on one shared H100.", "rev-vdW-DF2 force constants of an adsorbate by finite differences in our DFT code (88 atoms): 270 s on 16 vCPUs (AMD EPYC)."]}